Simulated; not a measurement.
{"formula": "CuAm3GeS7", "space_group": "P6_3", "property": "magnetic ground state among collinear orders", "method": {"name": "r²SCAN", "program": "dft", "known_error": "On compounds of Ce, Yb and the actinides in our tests, it told rightly whether a magnet has a net moment or is an antiferromagnet in 29 of 41, and gave moments to 30 of 43 that have no magnetic order."}, "notes": ["The moments are spins alone, and a site's is that within a sphere whose radius is about 0.4 of its atom's shortest bond.", "A label such as S1 counts that element's sites, in the structure's order.", "The values with spin–orbit coupling rest on a further run, with no atom moved and the spins started along c. All the others leave it out.", "The polarisation is averaged over about 0.1 eV.", "Nearly all the compounds of Am from which the hull is built are copies of like elements' compounds, so a missing competing phase is likelier than usual.", "A partly filled 5f shell has several states in r²SCAN, and a calculation can end in one that is up to 0.1 eV per atom above the lowest, with another gap and another ranking of the magnetic orders. In our tests against measurement, r²SCAN bound trivalent americium too weakly, by about 0.8 eV for each Am atom, and tetravalent by 0.4. So it can make americium divalent where it really isn't.", "The moments on americium are the spins alone, without the orbital moment. In trivalent americium, the usual kind, the orbital moment cancels the spin, so americium may really have no moment.", "r²SCAN can give a metal moments that are too large, or that the real one lacks, and can choose the wrong order."], "caution": "Some of these results are doubtful; see the notes after them.", "values": {"magnetic_order": "ferromagnetic", "kind_of_order_is_decided_in_this_method": true, "net_moment_μB_per_formula_unit": 18.0, "magnetisation_T": 0.81, "site_moments_μB": {"Cu": -0.16, "Am": 5.93, "S1": -0.04, "S2": -0.12, "S3": -0.07}, "spin_polarisation_at_fermi_level_percent": 100, "whole_band_gap_of_the_insulating_spin_eV": 2.53, "with_spin_orbit": {"sizes_of_spin_moments_μB": {"Cu": 0.14, "Am": 5.72}, "net_spin_moment_μB_per_formula_unit": 17.51}, "without_it_on_the_same_k_points": {"sizes_of_spin_moments_μB": {"Cu": 0.16, "Am": 5.93}, "net_spin_moment_μB_per_formula_unit": 18.0}, "list_of_orders": [{"order": "parallel spins", "energy_meV_per_magnetic_atom": 0}, {"order": "spins opposed in none of the Am–Am pairs at 4.30 Å, 2/3 at 4.80 Å, none at 5.46 Å, 2/3 at 5.54 Å and none at 5.85 Å", "energy_meV_per_magnetic_atom": 10.4}, {"order": "spins opposed in half of the Am–Am pairs at 4.30 Å, none at 4.80 Å, none at 5.46 Å, half at 5.54 Å and all at 5.85 Å", "energy_meV_per_magnetic_atom": 32}, {"order": "spins opposed in 1/3 of the Am–Am pairs at 4.30 Å, 2/3 at 4.80 Å, 2/3 at 5.46 Å, all at 5.54 Å and none at 5.85 Å", "energy_meV_per_magnetic_atom": 41}]}, "structure": {"cell": {"a": 10.091, "c": 5.845}, "sites": [["Cu", "2a", 0, 0, 0], ["Am", "6c", 0.1245, 0.3557, 0.4732], ["Ge", "2b", "1/3", "2/3", 0.891], ["S", "2b", "1/3", "2/3", 0.2637], ["S", "6c", 0.0881, 0.2499, 0.9903], ["S", "6c", 0.1038, 0.5848, 0.7364]], "relaxed_in": "r²SCAN", "starting_structure": "a guess, made by putting other elements into another crystal's structure, with its cell estimated from like compounds, by learned potentials and a fit to DFT's volumes"}, "ground_state": {"method": "r²SCAN", "program": "dft", "energy_above_hull_meV_per_atom": 0}, "notes_on_the_results": {"notes": ["By their coarse meshes of k-points, the list's energies can be several meV off.", "The pairs that S bridges at over 140° are Am–S–Am at 5.46 to 5.85 Å (141 to 153°), all parallel.", "This is the lowest state found from nine collinear starts. The list's distances and energies, per Am, are from rougher runs with fewer k-points, on the structure relaxed from parallel spins. With the full k-points, and relaxed only where that promised a gain, the best other state lies 10.4 meV per Am higher. The list leaves out further states, from +45 up.", "It is a half-metal, with its gap in the minority spin. r²SCAN puts the filled 5f levels of americium too high and the empty ones too low, which can close a gap, and then makes its magnetic order and spin polarisation unreliable.", "Spin–orbit coupling takes the ground state's density of states at the Fermi level from 0.42 to 0.59 per eV per atom. So large a change may come from a sharp peak, and is then unreliable."]}}